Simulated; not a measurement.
{"conductor": "RhAl (CsCl type)", "space_group": "Pm-3m (221)", "shape": "a free-standing wire along [100]", "atoms_in_the_bare_cut's_repeat": "Al2Rh2", "nominal_diameter_nm_at_r²SCAN's_lattice": 0.48, "series": ["The wires of RhAl (CsCl type) along [100]"], "about": "The ballistic conductance counts the channels that are open along the current, with the atoms at rest. It's the most that this perfect periodic structure could pass, with ideal contacts, and isn't a resistivity: a real line conducts far less once it's longer than a mean free path, and roughness can scatter its surface's states most.", "method": "Plane-wave PAW DFT in VASP, in r²SCAN, PBEsol and RPBE, at 450 eV, with the datasets Al and Rh_pv, about 11 Å of vacuum and no dipole correction. The structure is r²SCAN's, and in PBEsol and RPBE it's scaled evenly to that method's own bulk volume, without being relaxed again. The self-consistent run, which gives the work function, has a Gaussian smearing of 0.06 eV, and k-points that span 60 Å or more. In its fixed potential we took the bands and their slopes at 76 k-points in r²SCAN, on a mesh that is 10 times as fine near the Fermi level. Our own script then continued each level linearly across its cell of that mesh, found the chemical potential at 300 K, and averaged the number of open channels over the electrons' energies. The bulk's values are calculated likewise, along the same direction. The nominal diameter and cross-section are those of a cylinder that holds the conductor's atoms at the bulk's mean volume for an atom. The excess energy is at 0 K, over as much of the bulk crystal as its atoms make. 1 fΩ m² is 10⁻¹⁵ Ω m², and one quantum is 77.5 µS.", "structure_found_by": "Of the round cuts of about this diameter through the crystal, we took the one that breaks the fewest bonds for its girth and keeps near the formula, by a count of bonds and not by DFT. It keeps r²SCAN's bulk lattice along its axis, in the shortest repeat. PBEsol relaxed all its atoms, both as cut and from a shaken start with no symmetry. The shaken one ended no lower, to within 4 meV, so r²SCAN then relaxed the other. Longer repeats and other packings weren't searched, so it needn't be the lowest form, and a real wire might reconstruct or break up. r²SCAN's relaxation has 0.1 eV of smearing, and k-points that span 40 Å or more. With those it also tried a start with parallel moments and one with mixed signs. The cell is 0.123 eV lower with moments, so it was relaxed again with them, and the other methods start from those. Each method's final run also started from larger moments, whose state is taken, with no further relaxation, if it's over 3 meV lower. r²SCAN was also searched again with its final run's settings, from parallel and mixed moments, and the lowest settled state is taken if it's over 3 meV lower, in that method alone and with no further relaxation. Another magnetic order may be lower still.", "tests": "Our sums gave free electrons' exact conductance within 1% in one, two and three dimensions, but they can miscount at a node or a small gap, usually upwards, unless the mesh there is very fine. Several metals' bulk conductances are within about 1% of those that a second code, our DFT code, gave by another method, and CoSi's and CuAl2's within 3%. A finer mesh moved most tested bulks' by at most about 1%. In six wires, of Cu, Ru, Mo, NiAl, CoSi and NbAs, a cutoff of 600 eV, 5 Å more vacuum or denser k-points in the self-consistent run moved r²SCAN's conductance by at most 1.3%, its excess energy by 0.2% and its work function by 0.09 eV (2%). Two other settings matter more. ", "lab_check": "The conductance hasn't been checked against measurements. The work functions missed our check, on 24 clean faces of ten elements, in films of 1.5 nm or more, against Derry, Kern and Worth's recommended values (as arXiv:1902.07811 quotes them). On average r²SCAN's were 0.28 eV (5.9%) off, PBEsol's 0.20 eV (4.2%) and RPBE's 0.41 eV (8.7%), mostly too low, where our mark was 5%. Their changes between faces were 38 to 43% off, against a mark of 35%, though about 89% had the right sign.", "doubts": ["Some of these results are doubtful; see the notes after them."], "results": {"r²SCAN": {"ballistic_conductance_along": {"[100]": {"in_quanta_of_2e2_over_h": 2.0, "per_area_of_the_cross_section_per_fOhm_m2": 0.874, "the_bulk's_per_fOhm_m2": 0.469, "over_the_bulk's": 1.86, "quanta_with_the_chemical_potential_shifted_by_eV": {"-0.2": 1.99, "-0.1": 2.0, "+0.1": 2.0, "+0.2": 1.99}, "percent_in_the_up_spin": 50, "conductivity_over_the_bulk's_if_all_states_had_one_lifetime": 2.07}}, "density_of_states_at_the_chemical_potential_per_eV_and_atom_of_the_conductor": 0.256, "the_bulk's_density_of_states": 0.217, "work_function_eV": 3.99, "excess_energy_eV_per_atom": 1.74, "excess_energy_per_nominal_surface_J_m2": 2.51, "moments_in_the_atoms'_spheres_muB": {"least": -0.01, "most": 0.4, "sum": 0.78}}, "PBEsol": {"lengths_scaled_by": 0.9982, "ballistic_conductance_along": {"[100]": {"in_quanta_of_2e2_over_h": 2.16, "per_area_of_the_cross_section_per_fOhm_m2": 0.947, "the_bulk's_per_fOhm_m2": 0.482, "over_the_bulk's": 1.97, "quanta_with_the_chemical_potential_shifted_by_eV": {"-0.2": 2.0, "-0.1": 2.0, "+0.1": 2.44, "+0.2": 2.12}, "percent_in_the_up_spin": 46, "conductivity_over_the_bulk's_if_all_states_had_one_lifetime": 1.52}}, "density_of_states_at_the_chemical_potential_per_eV_and_atom_of_the_conductor": 0.643, "the_bulk's_density_of_states": 0.233, "work_function_eV": 4.04, "excess_energy_eV_per_atom": 1.823, "excess_energy_per_nominal_surface_J_m2": 2.64, "moments_in_the_atoms'_spheres_muB": {"least": 0.0, "most": 0.31, "sum": 0.62}}, "RPBE": {"lengths_scaled_by": 1.0138, "ballistic_conductance_along": {"[100]": {"in_quanta_of_2e2_over_h": 2.03, "per_area_of_the_cross_section_per_fOhm_m2": 0.863, "the_bulk's_per_fOhm_m2": 0.479, "over_the_bulk's": 1.8, "quanta_with_the_chemical_potential_shifted_by_eV": {"-0.2": 2.0, "-0.1": 2.0, "+0.1": 2.35, "+0.2": 2.22}, "percent_in_the_up_spin": 49, "conductivity_over_the_bulk's_if_all_states_had_one_lifetime": 1.58}}, "density_of_states_at_the_chemical_potential_per_eV_and_atom_of_the_conductor": 0.408, "the_bulk's_density_of_states": 0.254, "work_function_eV": 3.91, "excess_energy_eV_per_atom": 1.48, "excess_energy_per_nominal_surface_J_m2": 2.08, "moments_in_the_atoms'_spheres_muB": {"least": 0.0, "most": 0.34, "sum": 0.68}}, "PBEsol+SOC": {"no_result": "It's magnetic in PBEsol, and we added spin–orbit coupling only where there are no moments."}}, "agreement_on_the_conductance_per_area": {"[100]": {"range_across_methods_as_percent_of_their_mean": 9, "it_is": "above the bulk's in every method"}}, "inside_the_wire": {"about": "In r²SCAN. The shares of the conductance along [100] weigh each state by its projections on the atoms' spheres, which favour d orbitals.", "a_bond_joins_atoms_of_the_ideal_cut_within_A": 3.09, "percent_of_the_bulk's_bonds_lost": 50, "mean_change_in_a_bond's_length_percent": -4.1, "widest_distance_across_between_nuclei_A": 2.9, "percent_of_atoms_that_lost_a_bond": 100, "percent_of_the_conductance_on_those": 100}, "structure_in_r²SCAN": {"repeat_A": [[2.9774, 0.0, 0.0]], "currents'_directions": {"[100]": [1.0, 0.0, 0.0]}, "atoms_A": [["Rh", 0.0, 3.5, 4.624], ["Al", 1.489, 4.801, 6.062], ["Al", 1.489, 2.199, 6.062], ["Rh", 0.0, 3.5, 7.501]], "their_moments_muB": [0.4, -0.01, -0.01, 0.4]}, "notes_on_the_results": {"doubts": ["It has moments in r²SCAN, unlike the bulk in these runs. r²SCAN tends to overestimate a metal's moments, so they may be too large or spurious."]}, "run_times": ["r²SCAN relaxation of a bulk crystal, in VASP, 2 runs (2 atoms): 19 to 41 s each on 16 vCPUs (AMD EPYC, Intel Xeon).", "r²SCAN bands of a bulk crystal, in VASP (2 atoms): 330 s on 16 vCPUs (AMD EPYC).", "PBEsol relaxation of a bulk crystal, in VASP, 2 runs (2 atoms): 8 to 13 s each on 16 vCPUs (AMD EPYC).", "PBEsol bands of a bulk crystal, in VASP (2 atoms): 99 s on 16 vCPUs (AMD EPYC).", "RPBE relaxation of a bulk crystal, in VASP, 2 runs (2 atoms): 7 to 17 s each on 16 vCPUs (Intel Xeon).", "RPBE bands of a bulk crystal, in VASP (2 atoms): 109 s on 16 vCPUs (AMD EPYC).", "PBEsol bands with spin–orbit coupling of a bulk crystal, in VASP (2 atoms): 433 s on 16 vCPUs (AMD EPYC).", "PBEsol relaxation of a wire, in VASP, 2 runs (4 atoms): 28 to 50 s each on 16 vCPUs (AMD EPYC).", "r²SCAN relaxation of a wire, in VASP, 2 runs (4 atoms): 115 to 200 s each on 16 vCPUs (AMD EPYC, Intel Xeon).", "r²SCAN single point of a wire, in VASP, 5 runs (4 atoms): 69 to 312 s each on 16 vCPUs (AMD EPYC, Intel Xeon).", "r²SCAN bands of a wire, in VASP (4 atoms): 387 s on 16 vCPUs (Intel Xeon).", "r²SCAN single point of a bulk crystal, in VASP (2 atoms): 47 s on 16 vCPUs (Intel Xeon).", "PBEsol bands of a wire, in VASP (4 atoms): 185 s on 16 vCPUs (AMD EPYC).", "PBEsol single point of a wire, in VASP (4 atoms): 26 s on 16 vCPUs (Intel Xeon).", "PBEsol single point of a bulk crystal, in VASP (2 atoms): 13 s on 16 vCPUs (Intel Xeon).", "RPBE bands of a wire, in VASP (4 atoms): 219 s on 16 vCPUs (AMD EPYC).", "RPBE single point of a wire, in VASP (4 atoms): 29 s on 16 vCPUs (Intel Xeon).", "RPBE single point of a bulk crystal, in VASP (2 atoms): 14 s on 16 vCPUs (Intel Xeon)."]}